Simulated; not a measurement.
{"formula": "Ni3Pt4Al2", "space_group": "C2/m", "property": "magnetic moments under pressure", "method": {"name": "r²SCAN, from cells of slightly less and more volume with the shape and atoms relaxed, at 0 K", "program": "dft", "known_error": "In our tests of r²SCAN on three strongly magnetic metals, the net moment's fall with pressure was within 12% of the measured one in two of them, but three times too small in YFe₂, and in 29 crystals whose d ln m/d ln V was 1 or more, another meta-GGA found no magnetic order in half, and typically differed by a factor of two in the rest."}, "notes": ["The values leave out spin–orbit coupling.", "The remaining notes are on the crystal's structure and ground state.", "r²SCAN can give a metal moments that are too large, or that the real one lacks, and can choose the wrong order."], "caution": "The crystal's structure or ground state is in some doubt; see the notes after the results.", "values": {"log_moment_slope_with_log_volume": 2.61, "hydrostatic_bulk_modulus_GPa": 217}, "structure": {"cell": {"a": 8.071, "b": 3.86, "c": 7.916, "beta": 103.73}, "sites": [["Ni", "2a", 0, 0, 0], ["Ni", "4i", 0.3383, 0, 0.4587], ["Pt", "4i", 0.0095, 0, 0.3325], ["Pt", "4i", 0.336, 0, 0.1114], ["Al", "4i", 0.3269, 0, 0.7739]], "relaxed_in": "r²SCAN", "starting_structure": "a calculated one from the Alexandria database"}, "ground_state": {"method": "r²SCAN", "program": "dft", "energy_above_hull_meV_per_atom": 64, "magnetic_order": "ferromagnetic", "kind_of_order_is_decided_in_this_method": false}, "notes_on_the_results": {"notes": ["With 2% less and more volume (steps of 0.02 in ln V), and the shape and atoms relaxed, in the same magnetic order, the pressure changes by +4.55 and −4.13 GPa, which is a bulk modulus of 217 GPa. Each 1% of volume changes a by 0.37%, b by 0.30% and c by 0.35%, and the angles too.", "The integral of the spin density's size, which is 0.27 μB per atom, changes by −5.39% when squeezed and by +5.07% when stretched, so d ln m/d ln V is 2.61. The net moment changes by −0.106 and +0.100 μB per formula unit.", "The remaining notes are on the crystal's structure and ground state.", "The magnetic order is undecided, since the lowest states are too close to rank with confidence."]}, "run_times": {"this_property": ["r²SCAN relaxation in a fixed cell, 9 runs (9 atoms, 768 k-points, spin-polarised): from 46 s (2 steps) to 1.7 min (4 steps) on 16 vCPUs, summing to 10 min."]}}